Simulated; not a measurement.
{"formula": "Tl2ZnNiF6", "space_group": "P4/mmm", "property": "relaxed structure and formation energy", "method": {"name": "r²SCAN+U (U = 2.4 eV on Ni)", "program": "our DFT code", "known_error": "On oxides and halides with a U in our tests, it missed measured formation enthalpies by 0.03 eV per atom and volumes by 1% on average. Its competing phases and elements may have used any of our builds. Put on one zero, their energies agreed within 0.13 meV per atom in nine of ten, but about one magnetic run in fifty ended in another state."}, "notes": ["A learned potential took the relaxation's first steps, and DFT finished it. No distortion of lower symmetry was looked for, except any that an order of spins or orbitals brings, so the crystal may be unstable against one.", "The values with spin–orbit coupling rest on a further run, with no atom moved and the spins started along c. All the others leave it out. In our tests on six compounds, our DFT code and VASP differed by 0.01 eV per atom on average in the coupling's effect on the formation energy.", "The hull is built from a list of measured and predicted phases of these elements, in the same method. Most of those were relaxed by a learned potential and then loosely by DFT, which in a few left the potential's cell as it was.", "The energies of the metals with a U, and of O₂, F₂ and Cl₂, each have a shift that is fitted to measured formation enthalpies.", "In our tests on fluorides of Cr and Co, the method favoured the metal's higher valence by about 0.2 eV per metal atom, which bears on the energy above the hull.", "A label such as F1 counts that element's sites, in the structure's order.", "The formation energy is relative to hcp Tl, hcp Zn, Ni's fitted energy and F₂'s fitted energy.", "Our list of phases has no other structure of this formula, so none was compared.", "Its gap is called direct or indirect in the zone of the magnetic cell, which is twice as large as the crystal's primitive cell and folds its bands.", "In our tests on five chlorides and bromides, the gap in r²SCAN with a U was up to 1.5 eV too narrow. We have tested no fluoride, whose gap may be several eV too narrow.", "r²SCAN+U can choose the wrong magnetic order, or give one to a crystal that really has none."], "values": {"formation_energy_eV_per_atom": -2.267, "energy_above_hull_meV_per_atom": 1, "band_gap_eV": 3.72, "gap_is_direct": false, "least_direct_gap_eV": 3.87, "density_g_per_cm3": 7.77, "volume_Å3_per_atom": 13.83, "magnetic_order": "antiferromagnetic", "kind_of_order_is_decided_in_this_method": true, "net_moment_μB_per_formula_unit": 0.0, "formation_energy_with_spin_orbit_eV_per_atom": -2.227, "band_gap_with_spin_orbit_eV": 3.65, "dimensions_of_bonding": 3, "is_polar": false, "nearest_neighbours_Å": {"Ni–F": 2.04, "Zn–F": 2.05, "Tl–F": 2.9}, "neighbours": {"Tl": "12 F at 2.90 Å [TlF₁₂ cuboctahedron]", "Zn": "6 F (2 at 2.05 and 4 at 2.06 Å) [ZnF₆ octahedron]", "Ni": "6 F (4 at 2.04 and 2 at 2.05 Å) [NiF₆ octahedron]", "F1": "2 Zn at 2.05 Å (180° apart) and 4 Tl at 2.90 Å", "F2": "2 Ni at 2.05 Å (180° apart) and 4 Tl at 2.90 Å", "F3": "1 Ni at 2.04 Å, 1 Zn at 2.06 Å (Ni–F–Zn 180°) and 4 Tl at 2.90 Å"}, "shortest_distances_of_other_pairs_Å": {"Tl–Zn": 3.55, "Tl–Ni": 3.55}, "lowest_mixture_of_other_formulas": [{"formula": "TlNiF3", "space_group": "Pm-3m", "share_of_atoms": 0.5, "formation_energy_eV_per_atom": -2.176, "structure_is_from": "the Materials Project"}, {"formula": "TlZnF3", "space_group": "Pm-3m", "share_of_atoms": 0.5, "formation_energy_eV_per_atom": -2.36, "structure_is_from": "the Materials Project"}], "energy_above_that_mixture_meV_per_atom": 1}, "structure": {"cell": {"a": 5.808, "c": 4.101}, "sites": [["Tl", "2e", 0, 0.5, 0.5], ["Zn", "1a", 0, 0, 0], ["Ni", "1c", 0.5, 0.5, 0], ["F", "1b", 0, 0, 0.5], ["F", "1d", 0.5, 0.5, 0.5], ["F", "4j", 0.2514, 0.2514, 0]], "relaxed_in": "r²SCAN+U (U = 2.4 eV on Ni)", "before_relaxation": {"source": "a calculated one, made by putting other elements into a structure from the Materials Project or the Crystallography Open Database and relaxing it with the learned potential PET-OMat", "space_group": "P4/mmm", "cell": {"a": 5.904, "c": 4.173}, "sites": [["Tl", "2e", 0, 0.5, 0.5], ["Zn", "1a", 0, 0, 0], ["Ni", "1c", 0.5, 0.5, 0], ["F", "1b", 0, 0, 0.5], ["F", "1d", 0.5, 0.5, 0.5], ["F", "4j", 0.2522, 0.2522, 0]]}}, "notes_on_the_results": {"notes": ["Through its 12 F, Tl shares faces with 6 Tl, 4 Zn and 4 Ni, and corners with 12 Tl. Through its 6 F, Zn shares faces with 8 Tl, and corners with 2 Zn (Zn–F–Zn 180°) and 4 Ni. Through its 6 F, Ni shares faces with 8 Tl, and corners with 4 Zn and 2 Ni (Ni–F–Ni 180°).", "Occupations of the d shells' natural orbitals, out of 1 for each spin, with U = 2.4 eV on Ni: Ni, majority 1.00 × 5 and minority 1.00 × 3, 0.10 × 2."]}, "run_times": {"relaxation_and_ground_state": ["Our DFT code, r²SCAN+U single point, 11 runs: from 7 s (10 atoms, 48 k-points, light settings) to 18 s (20 atoms, 24 k-points, spin-polarised, light settings) on 4 vCPUs (Intel Xeon), summing to 2.2 min.", "Our DFT code, r²SCAN+U relaxation (10 atoms, 72 k-points, spin-polarised, 5 steps): 15 s on 4 vCPUs (Intel Xeon).", "Our DFT code, r²SCAN+U relaxation, 3 runs (spin-polarised): from 9 s (10 atoms, 300 k-points, 2 steps) to 26 s (20 atoms, 192 k-points, 4 steps) on 16 vCPUs (Intel Xeon), summing to 49 s.", "Our DFT code, r²SCAN+U single point with band energies, 2 runs (20 atoms, 192 k-points, spin-polarised): 13 s (bands at 6 k-points) and 18 s (bands at 37 k-points) on 16 vCPUs (Intel Xeon).", "Our DFT code, r²SCAN+U single point with band energies (20 atoms, 3×3×3 k-mesh, bands at 10 k-points, spin-polarised): 25 s on 4 vCPUs (Intel Xeon).", "Our DFT code, r²SCAN+U+SOC single point with band energies (20 atoms, 3×3×3 k-mesh, bands at 10 k-points): 24 s on 16 vCPUs (Intel Xeon).", "Together these used 39 vCPU-minutes."]}}